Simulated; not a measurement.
{"formula": "Sc2Br2Cl", "space_group": "C2/m", "property": "orbital make-up of the electronic states", "method": {"name": "r²SCAN+rVV10, with Löwdin's projections of the states", "program": "our DFT code", "known_error": "In our tests on 61 crystals, our DFT code and VASP agreed within 0.05 eV on a centre and 1 point on a share nine times in ten, but another choice of orbitals often changes a share by 10 to 60% of itself, and typically moves a centre by 0.1 eV, or by 0.3 for an early metal's d and 0.7 for a metal's p."}, "notes": ["Our DFT code projects the states on free atoms' orbitals, made orthogonal by Löwdin's method, and our own script averages over energy, so counts and shares are approximate.", "A shell's centre is the mean energy of the middle 80% of its filled states, over all its element's atoms, and its marks are the means around their 10% and 90% points. Its count includes its share of the bonds, so a formally empty shell has one too.", "Energies are from the valence-band top, and states are counted down to −17 eV. A shell may have gaps between its marks, so its centre is a mean and needn't be a level. Weight in a distant band can pull a mark far out, and the centre too.", "The shares of the highest filled and the lowest empty state are means over any states that are degenerate with them. Those within 0.3 eV can differ, since a flatter band nearby can outweigh that state.", "The rest of the states lies in shells that aren't named, such as most elements' outer s, or in no orbital, as between the atoms. Most metals' empty p shells aren't projected on, so their neighbours' counts and shares take in part of that weight.", "The d shell of Sc is wide enough to take in part of the neighbours' states, so its weight in the filled states can be too high.", "These states are calculated without spin–orbit coupling, which would split Br 4p."], "caution": "The crystal's structure or ground state is in some doubt; see the notes after the results.", "structure": {"cell": {"a": 16.156, "b": 3.602, "c": 9.593, "beta": 108.4}, "sites": [["Sc", "4i", 0.0747, 0, 0.2518], ["Sc", "4i", 0.4157, 0, 0.0337], ["Br", "4i", 0.2048, 0, 0.1377], ["Br", "4i", 0.3673, 0, 0.5383], ["Cl", "4i", 0.0828, 0, 0.7678]], "relaxed_in": "r²SCAN+rVV10", "starting_structure": "a calculated one from the Open Quantum Materials Database"}, "values": {"filled_shells": {"Sc 3d": {"electrons_per_atom": 1.7, "centre_eV": -2.05, "lower_mark_eV": -5.9, "upper_mark_eV": -0.2}, "Br 4p": {"electrons_per_atom": 5.4, "centre_eV": -4.55, "lower_mark_eV": -6.0, "upper_mark_eV": -3.4}, "Cl 3p": {"electrons_per_atom": 5.4, "centre_eV": -5.8, "lower_mark_eV": -6.5, "upper_mark_eV": -4.7}}, "shares_within_0.3_eV_of_the_valence_band_top_percent": {"Sc 3d": 86, "Br 4p": 4, "Cl 3p": 1, "the rest": 9}, "shares_within_0.3_eV_of_the_conduction_band_bottom_percent": {"Sc 3d": 88, "Br 4p": 5, "Cl 3p": 2, "the rest": 6}, "shares_of_the_highest_filled_state_percent": {"Sc 3d": 86, "Br 4p": 8, "Cl 3p": 3, "the rest": 4}, "shares_of_the_lowest_empty_state_percent": {"Sc 3d": 84, "Br 4p": 6, "Cl 3p": 3, "the rest": 7}}, "ground_state": {"method": "r²SCAN+rVV10", "program": "our DFT code", "energy_above_hull_meV_per_atom": 1, "magnetic_order": "none"}, "notes_on_the_results": {"notes": ["The remaining notes are on the crystal's structure and ground state.", "At its size, the gap in r²SCAN+rVV10 is typically 20 to 40% too narrow, by our tests, and can be under half the real one."]}, "run_times": {"this_property": ["Our DFT code, r²SCAN+rVV10 single point with density of states (10 atoms, 256 k-points, 1,536-point k-mesh for the density of states): 65 s on 16 vCPUs (Intel Xeon)."]}}